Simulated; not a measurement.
{"film": "amorphous Ga–Zn oxide (Ga:Zn = 5:1)", "defect": "one H in an oxygen vacancy", "method": "Plane-wave PAW DFT in VASP 6.6.1, with the potentials In_d, Ga_d_GW, Zn, O and H, at 450 eV, in a periodic amorphous cell of about 72 metal atoms, made self-consistent at the one k-point (¼, ¼, ¼). Each run begins with a rough one in PBEsol, which in a charged cell gives a BRMIX warning, as it starts from neutral atoms. Every run is a single point at a structure that r²SCAN relaxed in our DFT code, in a cell that a learned potential had quenched. A defect's structure is a minimum from a search about one site. It needn't be the lowest there, nor its charge the stable one. The cell has one defect for about 100 O, and a uniform background cancels any charge. Its O are matched to the perfect film's by the least movement, which also names any vacant site, and a distance from the defect is from the nearest of that site and its H. r²SCAN and LAK are meta-GGAs, and HSE06 is a screened hybrid. A shift is a core electron's binding energy, as XPS sees it, less its element's mean in the perfect cell. An initial-state shift has no hole, and is that of the depth of r²SCAN's 1s level, for the metals too. A shift with the hole comes from the cost in total energy of taking an electron from one atom's O 1s, In 3d, Ga 2p or Zn 2p shell and out of the cell, while the valence electrons relax, without spin, and the atoms and the other core electrons are held. That cost less the 1s level's depth is set against its mean over eight O, or two atoms of that metal, drawn at random from the perfect cell, and the difference is added to the initial-state shift. A defect's cell is aligned with the perfect one on the levels of the half of the atoms that lie furthest from the defect. The atoms described are any hydroxyl's O, the nearest metal to any H on metal and, where electrons are trapped, the nearby metal or pair of metals whose spheres gain most s electrons in r²SCAN. Beside an H, those must also match the metals that hold the electrons in our DFT code. If that leaves no O or no metal, the most changed one is added, which is that within 4 Å whose 1s level the defect moves most, up or down. In, Ga and Zn count as bonded to O within 2.65, 2.35 and 2.5 Å, and to H within 2.45, 2.2 and 2.25, and H to O within 1.3.", "film's_making": "The film is modelled by 8 cubic, periodic and stoichiometric cells of 174 atoms, with no surface and no hydrogen of their own. A learned potential cooled each from a melt, at 10 K/ps from 1,900 to 700 K, at no pressure. r²SCAN relaxed the cells to zero pressure, though a cube keeps a shear stress of about 1 GPa, and aged them: it put a vacancy (neutral, and +2) or a proton at each O, or a hydride beside each metal atom, relaxed, undid that and relaxed again, and kept any form that was over 0.04 eV lower with no O–O or metal–metal bond. A wider search can still find lower ones. A sputtered or ALD film isn't made so, and its structure may differ.", "known_errors": "An initial-state shift can have the wrong sign beside a defect: in our first 450 or so defects, r²SCAN's hole added 0.4 to 1.0 eV at a hydroxyl, and took 0.3 to 1.0 eV from a metal with trapped electrons, 0.2 ± 0.1 from a hydride's metal and 0.1 ± 0.2 from an O beside a vacancy. Beside a charged defect that was alone, with no free carriers, the shifts would be roughly 0.2 eV higher for each positive charge and lower for each negative one, which can be 100% of them, and that isn't added. The few drawn atoms leave the zero of the shifts with a hole unsure by about 0.04 eV, or 8% of a shift of 0.5 eV. In five defects' cells, a cutoff of 600 eV or four k-points moved r²SCAN's shifts by at most 0.01 eV, or 2% of their mean size. Between gases, such shifts were within about 5% of those of PySCF with all electrons, though each metal had only two or three gases. No larger cell was tried, and no second code has repeated a film.", "lab_check": "Against hydroxyls' measured O 1s shifts in eight crystalline hydroxides and oxyhydroxides, r²SCAN's were 14% (0.16 eV) off on average, mostly too small, which passes our bar of 25%. LAK's and HSE06's were 12% off. In amorphous InGaZnO₄, ZnGa₂O₄ and ZnAl₂O₄, seven separations of O 1s from a metal's line, less the same in that metal's own oxide, were 92% (0.23 eV) off in r²SCAN, which misses that bar, though the sources themselves scatter by 0.1 to 0.3 eV. The shifts of metal–metal bonds in GaSe and InSe had the right sign and were 33% too small, but are too few for a test. No shift at a vacancy or a hydride was checked.", "series": "XPS shifts: single H atoms in oxygen vacancies in amorphous Ga–Zn oxide (Ga:Zn = 5:1)", "cell": {"name": "cell 7, site 93", "atoms_with_no_defect": "Ga60 Zn12 O102", "side_Å": 12.86, "film's_density_g/cm³": 5.2}, "charge": "+1", "hydrogen_is": "H on metal", "metals_about_the_vacant_site_in_the_perfect_film": "Ga3", "atoms_within_4_Å_of_the_defect_or_described_below,_by_their_numbers_in_this_cell,_xyz_in_Å": "the vacant site: -3.55 1.71 0.85; H 173: 0.00 0.00 0.00; Ga 11: 0.94 -0.01 1.27; Ga 59: -4.35 0.37 0.22; O 129: -2.53 0.39 0.59; Ga 8: -1.47 -0.53 -0.82; O 134: -5.30 1.93 0.02; Ga 46: -1.60 1.66 1.60; O 113: -0.59 -2.15 -0.53; Ga 41: -4.86 3.73 0.43; O 100: -1.16 0.89 -1.97; Ga 44: 0.58 1.44 -1.92; O 143: 0.23 1.48 1.99; O 73: -5.44 0.11 1.74; O 125: -3.34 3.75 -0.82; O 84: 1.62 -0.10 -2.11; O 91: 2.64 0.18 0.60; O 82: -1.20 3.36 1.06; O 119: 0.72 -1.42 2.40; O 141: 1.12 2.59 -0.59; Ga 53: 6.43 1.64 1.56; O 171: -3.66 4.64 1.51; O 128: -1.90 1.64 3.42; Zn 69: -0.43 -2.75 1.33; Ga 38: 2.90 -0.82 -1.04; O 149: -6.06 3.31 2.06; Ga 51: -2.16 4.74 0.28; O 172: -5.19 -0.99 -0.72; O 123: -2.86 -0.99 -1.94; Ga 21: 0.71 3.28 1.33; O 120: -3.69 -0.94 3.45; O 124: -3.77 1.59 -2.94; Ga 50: -3.54 3.34 -2.61; Ga 55: -2.67 0.22 4.30; O 145: 2.92 -2.51 -0.37; Ga 6: -0.23 -3.40 -1.86", "about_this_form": ["The film doesn't go back once this defect is undone, so its changes include a lasting rearrangement."], "atoms": [{"line": "O 1s of atom 134", "is": "the most changed O within 4 Å", "neighbours_(and_how_many_O_each_metal_has)": "Ga at 1.84 Å (4 O), Ga at 1.90 Å (5 O), Ga at 1.94 Å (4 O)", "from_the_defect_Å": 1.95, "in_the_perfect_film": "Ga at 1.89 Å (4 O), Ga at 1.95 Å (5 O), Ga at 1.98 Å (6 O)", "moved_from_there_Å": 0.55, "initial-state_shift_in_r²SCAN_eV": 0.3, "of_which_the_change_from_the_perfect_film_eV": 0.94, "shift_with_the_hole_eV": {"r²SCAN": 0.25, "LAK": 0.27, "HSE06": 0.29}}, {"line": "Ga 2p of atom 11", "is": "the nearest metal to an H on metal", "neighbours": "O at 1.80, 1.82 and 1.83 Å; H at 1.58 Å; nearest metal Ga at 3.06 Å", "from_the_defect_Å": 1.58, "in_the_perfect_film": "O at 1.79, 1.82, 1.85 and 1.87 Å; nearest metal Ga at 3.04 Å", "moved_from_there_Å": 0.54, "initial-state_shift_in_r²SCAN_eV": 0.35, "of_which_the_change_from_the_perfect_film_eV": 0.25, "shift_with_the_hole_eV": {"r²SCAN": 0.22, "LAK": 0.17, "HSE06": 0.23}}], "other_atoms_within_4_Å": {"columns": "the atom (and its neighbours), its distance from the defect in Å, its initial-state shift in r²SCAN, and the change in that from the perfect film, in eV", "rows": ["Ga 59 (4 O, was 5 O) 1.69 0.84 0.97", "O 129 (Ga3) 1.69 1.40 0.91", "Ga 8 (4 O and 1 H, was 4 O) 1.76 0.32 0.19", "Ga 46 (4 O) 2.09 0.71 0.89", "O 113 (Ga2Zn) 2.30 0.21 -0.23", "Ga 41 (5 O, was 6 O) 2.44 -0.36 0.23", "O 100 (Ga3) 2.45 -0.15 -0.49", "Ga 44 (4 O) 2.47 -0.07 -0.30", "O 143 (Ga3) 2.49 -0.01 0.50", "O 73 (Ga3) 2.64 0.38 0.52", "O 125 (Ga3) 2.64 -0.39 0.12", "O 84 (Ga2Zn) 2.67 0.07 0.01", "O 91 (Ga3) 2.71 0.69 -0.06", "O 82 (Ga3) 2.88 0.03 0.09", "O 119 (Ga2Zn) 2.88 0.59 0.04", "O 141 (Ga2Zn) 2.88 -0.42 -0.10", "Ga 53 (4 O) 2.97 0.25 0.43", "O 171 (Ga3) 3.00 -0.43 0.27", "O 128 (Ga3) 3.05 0.70 0.43", "Zn 69 (4 O) 3.08 0.01 -0.13", "Ga 38 (4 O) 3.19 0.43 0.05", "O 149 (Ga3) 3.21 -0.17 0.34", "Ga 51 (5 O) 3.38 -0.22 0.01", "O 172 (Ga3) 3.53 0.88 0.77", "O 123 (Ga3) 3.60 -0.06 -0.33", "Ga 21 (6 O) 3.61 -0.41 -0.07", "O 120 (Ga2) 3.72 -0.57 0.01", "O 124 (Ga2Zn) 3.79 -0.41 -0.26", "Ga 50 (4 O) 3.82 -0.25 -0.05", "Ga 55 (4 O) 3.86 -0.09 0.06", "O 145 (Ga3) 3.87 0.33 -0.03", "Ga 6 (4 O) 3.88 -0.16 -0.14"]}, "initial-state_shifts_in_r²SCAN_of_the_cell's_101_O": {"mean_change_from_the_perfect_film_of_the_20_within_4_Å_eV": 0.17, "greatest_eV": {"here": 1.4, "at_the_same_sites_in_the_perfect_film": 0.88}, "number_over_+0.8_eV": {"here": 5, "at_the_same_sites_in_the_perfect_film": 3}}, "rough_addition_to_the_shifts_beside_the_defect_if_it_were_alone,_with_no_background_or_free_carriers,_as_a_point_charge_in_the_film's_calculated_static_permittivity_eV": 0.24, "mean_seconds_for_one_hole_on_16_vCPUs,_with_the_last_two_starting_from_r²SCAN's_orbitals": {"the start in PBEsol": 264, "r²SCAN": 308, "LAK": 310, "HSE06": 2823}, "run_times": ["r²SCAN ground state, with core levels and field gradients, in VASP, 2 runs (174 atoms): 652 to 826 s each on 16 vCPUs (AMD EPYC).", "single points with a core hole in r²SCAN, then LAK, then HSE06, in VASP, 2 runs (174 atoms): 2,906 to 4,505 s each on 16 vCPUs (AMD EPYC, Intel Xeon).", "LAK ground state, with core levels and field gradients, in VASP (174 atoms): 695 s on 16 vCPUs (AMD EPYC).", "HSE06 ground state, with core levels and field gradients, in VASP (174 atoms): 4,359 s on 16 vCPUs (AMD EPYC)."]}